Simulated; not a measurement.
{"formula": "Sr4Se3S", "space_group": "P4/mmm", "property": "point defect", "of": {"defect": "Se vacancy", "site": ["Se", "1c", 0.5, 0.5, 0]}, "method": {"name": "DD-RSH-CAM supercell at one k-point, with the atoms held where r²SCAN+rVV10 left them after a search in PBEsol, and corrected for its size", "program": "VASP 6.6.1, with our DFT code for the band gap and the permittivities, and pydefect 0.10.1 for the correction", "known_error": "Seven anion vacancies' levels were 0.2 eV from measured ones on average."}, "notes": ["Charges from +2 to 0 were calculated, in a supercell of 48 atoms whose images lie 9.8 Å apart. There, at one mean-value k-point, away from Γ, VASP relaxed seven defect structures with PBEsol, and then, with r²SCAN+rVV10, the best at each charge that the defect held. A relaxation stops, often at its first step in the second functional, once it is predicted to gain under 4 meV more in the first or 8 meV in the second, and that gain is counted. One that runs out of steps may have up to 50 meV left. The size correction (after Kumagai and Oba) uses a static permittivity of 10.3 to 10.5 by axis. Of two sites it is on the one that is lowest at a charge of +2, by 0.26 eV in PBEsol. Its other charges were started only there, and on another site its levels may differ.", "The remaining notes are on the crystal's structure and ground state.", "The gap in r²SCAN+rVV10 is typically 20 to 30% too narrow, by our tests."], "caution": "Some of these results are doubtful; see the notes after them.", "values": {"host_band_gap_eV": 3.79, "stable_charges": [2, 1, 0], "further_charges_may_be_stable": true, "transition_levels": [{"charges": "+2/+1", "above_valence_band_eV": 1.93, "below_conduction_band_eV": 1.86}, {"charges": "+1/0", "above_valence_band_eV": 3.08, "below_conduction_band_eV": 0.71}]}, "structure": {"cell": {"a": 4.377, "c": 12.371}, "sites": [["Sr", "1a", 0, 0, 0], ["Sr", "1b", 0, 0, 0.5], ["Sr", "2h", 0.5, 0.5, 0.2549], ["Se", "1c", 0.5, 0.5, 0], ["Se", "2g", 0, 0, 0.2516], ["S", "1d", 0.5, 0.5, 0.5]], "relaxed_in": "r²SCAN+rVV10", "starting_structure": "a calculated one from the Open Quantum Materials Database"}, "ground_state": {"method": "r²SCAN+rVV10", "program": "our DFT code", "energy_above_hull_meV_per_atom": 8, "magnetic_order": "none"}, "notes_on_the_results": {"notes": ["VASP then ran DD-RSH-CAM on three of the defect's structures and on the perfect cell, with the atoms held. Those are the states that were stable in r²SCAN or might become so, and the hybrid hasn't tested any other charge. The valence-band top is the perfect cell's highest level, moved by r²SCAN's step from its k-point to the true top, and the gap of 3.8 eV is DD-RSH-CAM's by our DFT code. DD-RSH-CAM's share of exact exchange falls from 100% at short range to 22% at long range, which is the inverse of the crystal's electronic permittivity, and is half way between at 0.4 Å.", "As the Fermi level rises through the gap, the defect's charge goes from +2 to +1, then 0. (+2/+1) lies 1.93 eV above the valence-band top and 1.86 eV below the conduction-band bottom. (+1/0) lies 3.08 eV above the valence-band top and 0.71 eV below the conduction-band bottom. No negative state was found to be stable in the gap.", "Counting from the valence-band top, the study from r²SCAN+rVV10's energies, in HSE06's gap of 3.1 eV, has (+2/+1) at 1.32 eV; (+1/0) at 2.60 eV. That puts (+2/+1) 1.78 eV and (+1/0) 0.51 eV below HSE06's conduction-band bottom.", "At a charge of +2, its 6 nearest Sr (at first 3.09 to 3.15 Å away) move about 0.2 Å outwards. At a charge of +1, with one unpaired electron and 64% of the atoms' spin on six Sr, its 6 nearest Sr (at first 3.09 to 3.15 Å away) move about 0.05 Å outwards. At a charge of 0, its 6 nearest Sr (at first 3.09 to 3.15 Å away) move by under 0.05 Å on average.", "No run was made at a negative charge, since the search stops where PBEsol shows no level of the defect's own for more electrons, so such a state isn't ruled out.", "Another form of this crystal is 4 meV per atom lower, so this one may be unstable to a distortion that this supercell can't hold."]}, "run_times": {"this_property": ["Our DFT code, r²SCAN DFPT permittivity and Born charges with their ground state (8 atoms, 72 k-points, further k-points of its own for the field's response): 9 s on 16 vCPUs (AMD EPYC).", "Our DFT code, RPA@r²SCAN dielectric matrix at one q-point with its ground state (8 atoms, 4 k-points, 988 empty bands, 150 eV screening cutoff): 29 s on 16 vCPUs (Intel Xeon).", "Our DFT code, DD-RSH-CAM single point (8 atoms, 36 k-points): 32 s on 16 vCPUs (Intel Xeon).", "Our DFT code, r²SCAN single point, 2 runs (8 atoms): 12 s (36 k-points) and 19 s (144 k-points) on 4 vCPUs (Intel Xeon).", "Our DFT code, r²SCAN single point with band energies, 3 runs (8 atoms): from 10 s (36 k-points, bands at 8 k-points) to 16 s (36 k-points, bands at 40 k-points) on 4 vCPUs (Intel Xeon), summing to 39 s.", "Our DFT code, HSE06 single point (8 atoms, 36 k-points): 24 s on 16 vCPUs (Intel Xeon).", "Our DFT code, r²SCAN DFPT Γ-point phonons, permittivity and Born charges with their ground state (8 atoms, 72 k-points, further k-points of its own for the field's response): 55 s on 16 vCPUs (Intel Xeon).", "pydefect, finite-size charge corrections, 9 runs: 2 to 3 s each on 4 vCPUs, summing to 19 s.", "Its runs, timed or not, include those on the perfect crystal, and the semilocal search for the defect's structures."]}}